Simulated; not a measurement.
{"formula": "Ag2VO2(AsO4)", "space_group": "P-1", "property": "spin–orbit splittings at the band edges", "method": {"name": "r²SCAN with spin–orbit coupling", "program": "dft", "known_error": "In our tests on 11 semiconductors with no atom heavier than tellurium, r²SCAN's split-off energies were typically 5% under the measured ones (in Carrier and Wei, arXiv:cond-mat/0403409), while its gaps are usually too narrow, and its spin splittings have had only one test against measurement (Sakano et al., arXiv:1205.3005)."}, "notes": ["The bands, and so the gap, were made self-consistent with spin–orbit coupling, with no atom moved.", "The crystal has an inversion, which with time reversal keeps every level twofold, so no band's spins are split.", "Coordinates of k are in the reciprocal axes of the conventional cell.", "The remaining notes are on the crystal's structure and ground state.", "r²SCAN puts Cu's and Ag's filled d levels too high, so such a compound's gap is typically 0.8 to 1.5 eV too narrow, and can close."], "caution": "The crystal's structure or ground state is in some doubt; see the notes after the results.", "values": {"r²SCAN_gap_without_the_coupling_eV": 1.69, "r²SCAN_gap_with_the_coupling_eV": 1.66, "valence_top_at": "near k = (0.28, 0.32, 0.18)", "conduction_bottom_at": "near k = (−0.42, 0.08, 0.19)", "valence_spin_splitting_meV": 0, "valence_spin_splitting_coefficient_α_eV_Å": 0, "conduction_spin_splitting_meV": 0, "conduction_spin_splitting_coefficient_α_eV_Å": 0}, "structure": {"cell": {"a": 6.424, "b": 6.376, "c": 7.098, "alpha": 92.76, "beta": 115.87, "gamma": 89.43}, "sites": [["Ag", "2i", 0.1102, 0.3852, 0.2108], ["Ag", "2i", 0.3129, 0.5951, 0.6509], ["V", "2i", 0.1196, 0.0798, 0.7297], ["As", "2i", 0.3462, 0.8505, 0.1906], ["O", "2i", 0.0021, 0.7953, 0.4997], ["O", "2i", 0.1655, 0.9968, 0.2581], ["O", "2i", 0.2101, 0.2682, 0.9088], ["O", "2i", 0.2256, 0.8112, 0.9259], ["O", "2i", 0.3967, 0.6194, 0.3075], ["O", "2i", 0.4075, 0.0051, 0.7205]], "relaxed_in": "r²SCAN", "starting_structure": "a calculated one from the Materials Project"}, "ground_state": {"method": "r²SCAN", "program": "dft", "energy_above_hull_meV_per_atom": 0, "magnetic_order": "none"}, "notes_on_the_results": {"notes": ["Without the coupling, neither edge is a threefold level that lies clear of the other bands, so no split-off energy is given.", "The remaining notes are on the crystal's structure and ground state.", "The crystal's relaxation moved far from the starting structure."]}, "run_times": {"this_property": ["r²SCAN+SOC single point with band energies (20 atoms, 36 k-points, with a search for the band edges over many further k-points): 13 min on 16 vCPUs (AMD EPYC)."]}}